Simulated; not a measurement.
{"step": "Rh(C2H4)2* → Rh(C2H4)* + C2H4*", "covered_by": "Al(CH3)*, 4 in the cell, or 4.0 a nm²", "face": "RhAl(110)", "about": "Part of a network of reactions for the thermal atomic layer deposition of RhAl on itself. The slab was cut from the crystal at rev-vdW-DF2's lattice (a = 2.990 Å), and is 6.4 Å thick, with its lowest 50% of atoms held and Al and Rh outermost. In rev-vdW-DF2 it had the lowest surface energy of 8 endings of 5 low-index faces that aren't polar, each in its smallest cell, at chemical potentials midway between those of the film's equilibria with its two neighbouring solids. In rev-vdW-DF2's tests of this slab with Cl, CO and an adatom, a finer k-mesh than the energies' moved an energy of adsorption by up to 0.04 eV (2.3%), a wider cell (where the site was the same) by 0.009 eV (0.5%), and more held layers by 0.06 eV (3.7%), where the percentages are of those energies' mean size.", "method": "Plane-wave PAW DFT in our DFT code. rev-vdW-DF2 made the structures and vibrations, from starts that learned potentials proposed, and r²SCAN+rVV10, optB88-vdW and RPBE are single points on those structures. optB88-vdW is close kin to rev-vdW-DF2, so their agreement shows little. RPBE has no dispersion, so it binds large fragments too weakly, to the slab and to each other. A star marks what is adsorbed. Energies are electronic, with no zero-point energy unless they say so. PET-MAD ran with D3 dispersion. The slab is Al32Rh32, with its lowest 32 atoms held, in a cell of 1.01 nm² by 25 Å, with a dipole correction. Its k-mesh is 2×2 shifted for structures and 3×3 for energies, which are extrapolated from a Gaussian smearing of 0.2 eV. Each energy had a search for lower electronic states. rev-vdW-DF2's also tested for a magnet, and the other methods have spin only where it found one. In a bond or a structure the slab's atoms are marked (s) and the layer's (l), and z is from the slab's highest atom under the layer alone. Atoms count as bonded within 1.22 times the sum of their covalent radii plus 0.1 Å, and hollows of different stacking aren't told apart. Wavenumbers are with the slab held still, so by the reduced mass the stretch of a bond to one of its atoms is too low, by up to about half where that atom is much the lighter. The layer is held still too, so the stretch of a heavy atom's bond to one of its light atoms can be several times too low. The layer's copies are spectators, and whatever the equation names is added to them. Every structure has that same count, which stay whole on the slab but are arranged anew, and its energy is taken against the layer alone, as its own search arranged it, which needn't be the lowest way. What is added can squeeze the spectators into the rest of a small cell, which can cost more than on a wide face at this coverage. Only a metal atom that is added, bare or in a complex, may bond to spectators, and not if one of its ligands is their like. Any other bond to one counts as another species, and so as another step. Whether such a layer would form, or last at a process's temperature, isn't tested here. Each reactant and product is at its lowest found, in a cell of its own with the whole layer.", "the_layer_alone_in_rev-vdW-DF2": {"copies_by_their_bonds": {"Al to 2 Al and 2 Rh": 4}}, "search": "The learned potential PET-MAD began 32 scans, tried tops in 112 further arrangements of the spectators, and refined the lowest. DFT tried 2 of its lowest paths, and a lower one may exist. Moves between sites, of the spectators too, are taken to be faster than the step.", "known_errors": ["Against 15 barriers of small molecules on Ru, Rh, Ir and NiAl, derived from measurements (three are those of functionals that match molecular beams, one of them RPBE), the mean absolute error was 0.41 eV (46% of the mean size) in rev-vdW-DF2, 0.50 (55%) in r²SCAN+rVV10, 0.35 (39%) in optB88-vdW and 0.16 (18%) in RPBE. On average rev-vdW-DF2 put the 7 from the gas 0.56 eV (77%) too low, the 5 splittings on the surface 0.29 eV (31%) too low and the 3 recombinations 0.28 eV (22%) too high. In rev-vdW-DF2, 29 differences between them of over 0.2 eV (0.87 on average) were 58% off, and 86% had the right sign. So rev-vdW-DF2 missed our pass mark (0.2 eV and 25%, with differences under 50% off and 85% right in sign). RPBE met it. Trends between faces are barely tested. No measured case had a halogen, a precursor or a large ligand, or was on Mo or a silicide.", "In all 26 whole reactions that were checked against tabulated enthalpies (of metal halides, carbonyls and RuO₄), all four methods put the way from the gaseous precursor to the film too far uphill, by a mean 1.6 to 1.9 eV a molecule (47% to 57% of the mean size). Their spread doesn't show this error, and how it's shared among the steps is unknown.", "That check is of clean faces. Among spectators only two values were checked, water's binding among O on Ru and CO's barrier to burning among O on Rh (with 0.44 of a layer, against the measured 0.5), and the mean absolute error was 0.18 eV (20% of the mean size) in rev-vdW-DF2, 0.33 (37%) in r²SCAN+rVV10, 0.18 (21%) in optB88-vdW and 0.27 (30%) in RPBE. These are too few for a pass.", "A lower arrangement may exist. A fragment that is no step's reactant has seldom had such a start.", "It found one for 1 of the 2 that had none.", "In 14 random cases with no spin in the narrower cells, VASP's r²SCAN+rVV10 gave the saddles' heights over their two ends within 0.008 eV of this program's on average (1.0% of their mean size), and 0.04 eV at worst."], "outcome": "The top is a saddle that was converged on DFT's forces, with a negative curvature along its mode. DFT relaxations from its two sides gave the structures before and after it. Those could stop at 0.05 eV/Å, so either may be a shelf and no true minimum.", "top_above_the_reactants_eV": {"covered": {"rev-vdW-DF2": 0.7, "r²SCAN+rVV10": 0.78, "optB88-vdW": 0.59, "RPBE": 0.39, "range": "0.39 eV, 63% of their mean size (0.19 eV without RPBE)"}}, "top_above_the_products_eV": {"covered": {"rev-vdW-DF2": 1.84, "r²SCAN+rVV10": 2.05, "optB88-vdW": 1.58, "RPBE": 1.4, "range": "0.65 eV, 38% of their mean size (0.47 eV without RPBE)"}}, "reaction_energy_eV": {"covered": {"rev-vdW-DF2": -1.14, "r²SCAN+rVV10": -1.27, "optB88-vdW": -0.99, "RPBE": -1.02, "range": "0.28 eV, 25% of their mean size (0.28 eV without RPBE)", "signs": "agree"}, "clean": {"rev-vdW-DF2": 0.02, "r²SCAN+rVV10": 0.01, "optB88-vdW": 0.05, "RPBE": -0.02}}, "rates": {"about": "By transition-state theory, at kT/h over the highest in free energy of the top and the two sides, with no tunnelling, diffusion or count of equivalent paths. Where two fragments meet, a constant is per site, and is to be multiplied by both coverages. The adsorbate's atoms vibrate harmonically on a rigid slab, with imaginary modes and those under 50 cm⁻¹ raised to that, which understates the entropy of what is loosely bound. They leave out the layer's own vibrations and the entropy of its arrangements.", "°C": [200, 300, 400], "forward": {"rev-vdW-DF2_zero_point_change_to_the_top_eV": -0.06, "rev-vdW-DF2_prefactor_over_the_top_at_300_°C_per_s": "2.3e+14", "log10_rate_constant_per_s": {"rev-vdW-DF2": [7.4, 8.7, 9.6], "r²SCAN+rVV10": [6.6, 8.1, 9.1], "optB88-vdW": [8.7, 9.7, 10.5], "RPBE": [10.7, 11.5, 12.0], "range": [4.1, 3.4, 2.9], "range_without_RPBE": [2.1, 1.6, 1.4]}}, "backward": {"rev-vdW-DF2_zero_point_change_to_the_top_eV": -0.08, "rev-vdW-DF2_prefactor_over_the_top_at_300_°C_per_s": "7.2e+14", "log10_rate_constant_per_s": {"rev-vdW-DF2": [-4.0, -0.6, 1.8], "r²SCAN+rVV10": [-6.2, -2.4, 0.3], "optB88-vdW": [-1.2, 1.7, 3.8], "RPBE": [0.7, 3.2, 5.1], "range": [6.9, 5.6, 4.8], "range_without_RPBE": [5.0, 4.1, 3.5]}}}, "in_rev-vdW-DF2": {"apart": {"Rh(C2H4)2*": "Rh to 2 Al and 2 Rh; Rh to a spectator's Al", "Rh(C2H4)*": "Rh to 2 Al and 2 Rh; Rh to a spectator's Al (×4)", "C2H4*": "C to 1 Rh (×2)"}, "along_the_path": {"before": {"eV_against_the_top_on_the_structures_mesh": -0.71, "parting_Rh1–C5_Å": 2.15, "bonded": "Rh to 2 Al and 2 Rh; Rh to a spectator's Al"}, "top": {"eV_against_the_top_on_the_structures_mesh": 0.0, "parting_Rh1–C5_Å": 3.18, "bonded": "Rh to 2 Al and 2 Rh; Rh to a spectator's Al"}, "after": {"eV_against_the_top_on_the_structures_mesh": -0.3, "parting_Rh1–C5_Å": 4.96, "bonded": "Rh to 2 Al and 2 Rh; Rh to a spectator's Al"}}, "at_the_top": {"bonds_to_the_slab_Å": {"Rh1–Al(s)": [2.39, 2.47], "Rh1–Rh(s)": [2.87, 2.96]}, "own_bonds_Å": {"C2–C5": 1.33, "Rh1–C8": 2.19, "Rh1–C11": 2.2, "C8–C11": 1.4}, "bader_charge_e": -1.29, "bader_charges_e": {"Rh1": -1.1, "C2": -0.06, "C5": -0.07, "C8": -0.11, "C11": -0.14}, "work_function_eV": {"the_layer_alone": 4.25, "with_it": 4.19}, "wavenumbers_cm-1": "47i 52 73 75 102 105 115 116 134 150 152 204 338 398 586 797 811 855 872 908 925 943 1028 1189 1201 1207 1329 1401 1411 1479 1612 2982 3000 3014 3033 3078 3092 3104 3116", "to_the_nearest_spectators_Å": ["Rh1–Al(l) 2.45", "H4–H(l) 2.59", "H10–Al(l) 3.15"]}}, "doubts": ["Some of these results are doubtful; see the notes after them."], "notes_on_the_results": {"doubts": ["In rev-vdW-DF2 1 of 5 starts of Rh(C2H4)2* didn't stay as they were. The lowest of those bonded to a spectator, or changed or pushed off one, 0.36 eV below the given state, which may be short-lived."]}, "run_times": ["a search for a fragment's layers with the learned potential PET-MAD (124 atoms): 4,062 s on 16 vCPUs (AMD EPYC).", "anneals by molecular dynamics, and relaxations with a learned potential, and not DFT (84 atoms): 36 s on one shared H100.", "relaxations with a learned potential, and not DFT (84 atoms): 1 s on one shared H100.", "rev-vdW-DF2 relaxation of a slab in our DFT code, 5 runs (84 atoms): 128 to 188 s each on 16 vCPUs (AMD EPYC, Intel Xeon).", "rev-vdW-DF2 single point on a slab in our DFT code, with a search for lower electronic states, 3 runs (84 to 97 atoms): 19 to 426 s each on 16 vCPUs (AMD EPYC, Intel Xeon).", "a search for a fragment's poses with the learned potential PET-MAD (77 atoms): 473 s on 16 vCPUs (Intel Xeon).", "a search for a step's saddles with the learned potential PET-MAD, 2 runs (77 to 97 atoms): 953 to 1,632 s each on 16 vCPUs (AMD EPYC, Intel Xeon).", "a search for a fragment's poses among spectators with the learned potential PET-MAD (97 atoms): 439 s on 16 vCPUs (Intel Xeon).", "rev-vdW-DF2 search for a saddle and its ends in our DFT code, with the learned potential PET-MAD choosing the steps (97 atoms): 2,810 s on 16 vCPUs (AMD EPYC).", "r²SCAN+rVV10 single point on a slab in our DFT code, with a search for lower electronic states, 2 runs (84 to 97 atoms): 134 to 155 s each on 16 vCPUs (AMD EPYC, Intel Xeon).", "optB88-vdW single point on a slab in our DFT code, with a search for lower electronic states, 2 runs (84 to 97 atoms): 39 to 50 s each on 16 vCPUs (AMD EPYC, Intel Xeon).", "RPBE single point on a slab in our DFT code, with a search for lower electronic states, 2 runs (84 to 97 atoms): 28 to 33 s each on 16 vCPUs (AMD EPYC, Intel Xeon).", "rev-vdW-DF2 force constants of an adsorbate by finite differences in our DFT code, 3 runs (97 atoms): 228 to 420 s each on 16 vCPUs (AMD EPYC, Intel Xeon)."]}